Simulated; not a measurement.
{"formula": "Sc2AuC", "space_group": "P6_3/mmc", "property": "Bader charges", "method": {"name": "r²SCAN, with Bader's analysis of the density", "program": "our DFT code", "known_error": "In our tests on over 100 crystals, our DFT code's and VASP's mean charges of an element differed by 0.01 e in the median, and by about 0.3 e at most, in perchlorates, where our DFT code's match a calculation with all the electrons."}, "notes": ["A Bader charge is not an oxidation state: in a salt it's usually smaller, and in an alloy it also counts how the atoms share the space.", "Our own script averages the atoms' charges, and gives any maximum of the density on a bond between two like atoms of a non-metal or metalloid to those atoms.", "Electrons between the atoms, as in an electride, count as an atom's unless the density has a maximum there.", "The values leave out spin–orbit coupling."], "caution": "The crystal's structure or ground state is in some doubt; see the notes after the results.", "values": {"mean_charges_e": {"Sc": 1.68, "Au": -1.16, "C": -2.21}, "mean_basin_volumes_Å3": {"Sc": 10.3, "Au": 28.3, "C": 18.0}}, "structure": {"cell": {"a": 3.408, "c": 13.323}, "sites": [["Sc", "4f", "1/3", "2/3", 0.5901], ["Au", "2c", "1/3", "2/3", 0.25], ["C", "2a", 0, 0, 0]], "relaxed_in": "r²SCAN", "starting_structure": "a calculated one from the Open Quantum Materials Database"}, "ground_state": {"method": "r²SCAN", "program": "our DFT code", "energy_above_hull_meV_per_atom": 31, "magnetic_order": "antiferromagnetic", "kind_of_order_is_decided_in_this_method": false}, "notes_on_the_results": {"notes": ["The remaining notes are on the crystal's structure and ground state.", "The magnetic order is undecided, since the lowest states are too close to rank with confidence. Only some starts reach its moments, and DFT often gives such a metal moments that the real one lacks, so this one's may not be real."]}, "run_times": {"this_property": ["Our DFT code, r²SCAN single point with Bader charges (8 atoms, 900 k-points, spin-polarised): 1.8 min on 4 vCPUs (AMD EPYC)."]}}